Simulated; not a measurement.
{"property": "capture of carriers at a defect's level", "host": "monoclinic HfO₂", "formula": "HfO2", "space_group": "P2_1/c", "defect": "C on a site of O next to Sc on a site of Hf", "symbol": "C_O–Sc_Hf", "level": "(-1/-2)", "lies_on": "site 1 of O's 2 kinds (4 Hf at a mean 2.20 Å in the crystal)", "method": "Every value is calculated by DFT, and not measured, in our plane-wave PAW DFT code. Each is under its method's name: the screened hybrid HSE06; DD-r²SCAN, which is r²SCAN with a share of 1/ε∞ = 0.22 of unscreened exact exchange; the middle-range hybrid HISS; or plain r²SCAN, whose gap is too narrow. The cell has 144 sites, on r²SCAN's lattice, with one mean-value k-point and smooth cutoffs centred on 510 eV (HSE06 and HISS) and 540 eV (DD-r²SCAN and r²SCAN). Each charge's start came from a search of many sites, shapes and spins in r²SCAN and HSE06, on an earlier build. HSE06 relaxed those starts. To find two states that a downhill path joins, one charge's structure is then given the other charge and relaxed. Each method relaxed both states at those spins, and followed each along the line through the minima, with closed shells kept unpolarised. Lower electronic states were searched for at both minima's structures, and not at the other points. The points take a looser SCF tolerance than the default, which moved a test's energy by under 0.2 meV. Where the carrier leaves its orbital on the defect, the difference of the two curves is extended as a straight line. Levels have Kumagai and Oba's correction (Phys. Rev. B 89, 195205), and count from that method's own band edges. The ions beyond the cell are added, as a second vibration that a point charge displaces, to the relaxation energies, Huang–Rhys factors, light, barriers and cross-sections. Cross-sections follow Alkauskas, Yan and Van de Walle (Phys. Rev. B 90, 075202), on each method's anharmonic curves. All take HSE06's electron–phonon coupling with the bands within 26 meV of the edge, uncorrected for the cell's charge, and a point charge's Sommerfeld factor at HSE06's harmonic mean mass. That analysis is by our own code. There is no spin–orbit coupling, dispersion term, vibrational entropy or narrowing of the gap by vibrations.", "lab_check": {"result": "This kind missed most of the marks that were set before it was compared with measurements. Only its levels passed. The figures are HSE06's, mostly for Si, Ge and GaN, and no gate oxide or silicon nitride was checked.", "levels": "Passed in HSE06 and DD-r²SCAN, and missed in the other two. 55 of 57 were found, and missed by 0.13 eV on average (10% of the gap), and by up to 0.67. DD-r²SCAN's missed by 0.13, HISS's by 0.18 and r²SCAN's by 0.28. Differences within a host missed by 0.14 eV, which is 90% of their mean size, though those over 0.2 eV had the right sign in 93% of pairs. The only three in oxides (Ga₂O₃ and ZnO) were all about 0.4 eV too shallow (34 to 71% of their depth). HSE06's gaps of GaN and AlN are 8% too narrow, and the other hybrids' 5 to 16% too wide. Oxides' gaps may be further off.", "relaxation_energies": "Missed. 20 were too large by 0.17 eV on average (53% of the measured mean), as an offset and not a factor, and the other hybrids' were larger still. In GaN about 0.07 eV of that comes from how the measured ones are defined. Changes within a host were good to 28%, and those over 0.1 eV had the right sign in 96% of pairs. Ten phonon energies were 37% too low, largely as they leave out the ions beyond the cell.", "light": "Missed. All 16 energies were too low, by 0.45 eV on average (17%; DD-r²SCAN's missed by 12% and HISS's by 11%) and by up to 1.3 in ZnO, though changes over 0.2 eV within a host all had the right sign. Ten widths in GaN were within 11% on average, but their order was unreliable.", "cross_sections": "Missed badly. 30 of 44 got a value. The 16 that release under three times their relaxation energy were off by a median factor of 10, and by up to 10⁵. The other 14 were off by a median factor of about 6,000, and by up to 10¹⁰ or more, nearly all too low, as were all 7 at attractive centres.", "barriers": "Missed. The cross-sections' own had a value for only 11, which missed by 0.02 eV on average, or as much as their size. Of the 16 classical barriers on the curves, 8 were under 0.1 eV, and the rest were 0.12 to 2.3 eV. So a high barrier or a small cross-section here doesn't show that the real capture is slow."}, "known_error": "A random sample, of 69 levels of 25 defects, was repeated in HSE06 in a cell about twice as large, at one k-point. In gaps over 2 eV the levels moved by 0.3% of the gap on average, the relaxation energies by 1.5% of their mean and the barriers by 5% of theirs. In narrower gaps those were 1.3%, 7% and 27%, the last mostly in a few cases. Cross-sections typically moved under twofold, but at worst by over 10⁵ (in Ge). By the later, fuller set of those repeats, about one in nine distances between the minima, and one in seven Huang–Rhys factors, moved by 10% or more. Searching 26 crossings in all coordinates changed their barriers by about 20% of their mean, and lowered 5 by over 0.1 eV. In a small cell, VASP's HSE06 repeated 172 sums of the two relaxation energies to 0.3% of their mean in the wider gaps, and to 0.5% in the narrower. In one more it ended in another electronic state, and was 55% higher. A barrier that rests on an extended curve is rough. Searching 61 defects again, with three times the random moves, found a lower state at 7 of their 183 stable charges (4%).", "definitions": "Q is the mass-weighted distance along the straight line from the higher charge's minimum (x = 0) to the lower's (x = 1). A charge's relaxation energy is its energy at the other's structure above its own minimum. Its phonon energy is from the cell's curvature along Q about that minimum, and its Huang–Rhys factor counts the phonons in its relaxation. A barrier on the curves is the least classical energy at which the two states meet, with the carrier at its band's edge. Tunnelling or a crossing off the line can make a real activation energy far lower, and a repulsive centre's field adds to it. Marcus's is (released − λ)²/4λ, for the mean relaxation energy λ, where the two are within twofold. A capture is inverted if it releases more than the final charge's relaxation energy. Light's energies are vertical ones, between the level and that band's edge. They're given where they lie in the gap and both charges keep the carrier on the defect, and don't show that it glows. A width is at half height, for a Gaussian. It takes one vibration along the line for all those in the cell, and so is narrower than they would give wherever soft and stiff ones both take part. A cross-section is for direct capture by many phonons alone, into one final structure, and is the coefficient over √(3kT/m), with the density-of-states mass. It leaves out capture through excited or hydrogen-like states, other vibrations, Auger capture and light, so a real one can be far larger. The carrier is taken to be in its band, though many oxides trap holes by themselves. A host's atom between the sites, with an empty site beside it, has sometimes just swung aside by about 1 Å, with its bonds whole. A small v is a vacancy.", "notes_with_values_in_HSE06_unless_they_name_another_method": ["In this host HSE06 traps a hole with no defect, about 0.11 eV from its band's edge. So a defect binds one only by as much as its level is deeper than that.", "Some of these results are doubtful; see the notes after them."], "band_gap_eV": {"HSE06": 5.72, "DD-r²SCAN": 6.58, "HISS": 6.58, "r²SCAN": 4.59}, "level_above_valence_band_eV": {"HSE06": 2.59, "DD-r²SCAN": 2.93, "HISS": 3.19, "r²SCAN": 1.76}, "distance_between_the_minima_u½Å": {"HSE06": 3.09, "DD-r²SCAN": 3.08, "HISS": 3.12, "r²SCAN": 2.96}, "longest_move_of_an_atom_Å": {"HSE06": 0.23, "DD-r²SCAN": 0.23, "HISS": 0.23, "r²SCAN": 0.22}, "part_of_each_relaxation_energy_from_ions_beyond_the_cell_eV": 0.28, "states": [{"charge": -1, "net_spin_μB": 0, "structure_in_HSE06": "One C lies 0.31 Å from a 4-fold site of O, with 3 Hf at 2.16 to 2.24 Å, 7 O at 2.55 to 2.80 Å and 1 Sc at 2.73 Å. One Sc lies on a 7-fold site of Hf, with 6 O at 1.99 to 2.21 Å and 1 C at 2.73 Å. Those two atoms are 2.73 Å apart.", "relaxation_energy_eV": {"HSE06": 1.17, "DD-r²SCAN": 1.21, "HISS": 1.29, "r²SCAN": 1.02}, "phonon_energy_meV": {"HSE06": 29, "DD-r²SCAN": 29, "HISS": 30, "r²SCAN": 27}, "Huang_Rhys_factor": {"HSE06": 34.0, "DD-r²SCAN": 35.0, "HISS": 37.0, "r²SCAN": 30.0}}, {"charge": -2, "net_spin_μB": 1, "structure_in_HSE06": "One C lies on a 4-fold site of O, with 3 Hf at 2.13 to 2.17 Å, 1 Sc at 2.33 Å and 4 O at 2.66 to 2.74 Å. One Sc lies on a 7-fold site of Hf, with 6 O at 2.06 to 2.29 Å and 1 C at 2.33 Å. Those two atoms are 2.33 Å apart.", "relaxation_energy_eV": {"HSE06": 1.27, "DD-r²SCAN": 1.28, "HISS": 1.33, "r²SCAN": 1.17}, "phonon_energy_meV": {"HSE06": 31, "DD-r²SCAN": 31, "HISS": 31, "r²SCAN": 30}, "Huang_Rhys_factor": {"HSE06": 35.0, "DD-r²SCAN": 35.0, "HISS": 37.0, "r²SCAN": 32.0}}], "electron_capture": {"reaction": "C_O–Sc_Hf(-1) + e⁻ → C_O–Sc_Hf(-2)", "centre": "repulsive", "energy_released_eV": {"HSE06": 3.13, "DD-r²SCAN": 3.65, "HISS": 3.38, "r²SCAN": 2.83}, "Marcus's_barrier_eV": {"HSE06": 0.75, "DD-r²SCAN": 1.17, "HISS": 0.82, "r²SCAN": 0.68}, "emitted_light_eV": {"HSE06": 1.87, "DD-r²SCAN": 2.38, "HISS": 2.05, "r²SCAN": 1.66}, "its_width_at_0_K_eV": {"HSE06": 0.53, "DD-r²SCAN": 0.54, "HISS": 0.54, "r²SCAN": 0.52}, "absorbed_light_that_frees_the_carrier_eV": {"HSE06": 4.3, "DD-r²SCAN": 4.87, "HISS": 4.67, "r²SCAN": 3.85}, "doubts_on_the_cross_section": "With the coupling at C_O–Sc_Hf(-1) instead, HSE06 gives under 1e-24 cm².", "direct_multiphonon_cross_section_at_300_K_cm²": {"HSE06": 1.7e-23, "DD-r²SCAN": "under 1e-24", "HISS": "under 1e-24", "r²SCAN": 3.3e-22}, "in_HSE06": {"coupling_eV_per_u½Å": 0.038, "coupling_taken_at": "C_O–Sc_Hf(-2)", "Sommerfeld_factor_at_300_K": 0.009, "coefficient_at_300_K_cm³_per_s": 1.6e-16, "cross_section_cm²": {"150 K": "under 1e-24", "450 K": 7.2e-22}, "its_activation_energy_near_300_K_eV": 0.22}}, "hole_capture": {"reaction": "C_O–Sc_Hf(-2) + h⁺ → C_O–Sc_Hf(-1)", "centre": "attractive", "energy_released_eV": {"HSE06": 2.59, "DD-r²SCAN": 2.93, "HISS": 3.19, "r²SCAN": 1.76}, "Marcus's_barrier_eV": {"HSE06": 0.39, "DD-r²SCAN": 0.57, "HISS": 0.68, "r²SCAN": 0.1}, "emitted_light_eV": {"HSE06": 1.42, "DD-r²SCAN": 1.71, "HISS": 1.91, "r²SCAN": 0.73}, "its_width_at_0_K_eV": {"HSE06": 0.49, "DD-r²SCAN": 0.51, "HISS": 0.52, "r²SCAN": 0.47}, "absorbed_light_that_frees_the_carrier_eV": {"HSE06": 3.85, "DD-r²SCAN": 4.2, "HISS": 4.53, "r²SCAN": 2.93}, "doubts_on_the_cross_section": "With the coupling at C_O–Sc_Hf(-2) instead, HSE06 gives 3.2e-21 cm². An attractive centre often captures much faster through its hydrogen-like states.", "direct_multiphonon_cross_section_at_300_K_cm²": {"HSE06": 3.7e-19, "DD-r²SCAN": 6.9e-21, "HISS": 2.9e-22, "r²SCAN": 2.1e-15}, "its_range_among_the_hybrids_in_decades": 3.1, "in_HSE06": {"coupling_eV_per_u½Å": 0.011, "coupling_taken_at": "C_O–Sc_Hf(-1)", "Sommerfeld_factor_at_300_K": 30.0, "coefficient_at_300_K_cm³_per_s": 2.4e-12, "cross_section_cm²": {"150 K": 1.2e-19, "450 K": 1.6e-18}, "its_activation_energy_near_300_K_eV": 0.08}}, "agreement_between_methods": {"the_level_lies": {"in the gap's lower half": "HSE06, DD-r²SCAN, HISS and r²SCAN"}, "the_lower_barrier_on_the_curves_is": {"the hole's": "HSE06, DD-r²SCAN and r²SCAN", "the electron's": "HISS"}, "the_electron's_capture_is": {"inverted": "HSE06, DD-r²SCAN, HISS and r²SCAN"}, "the_hole's_capture_is": {"inverted": "HSE06, DD-r²SCAN, HISS and r²SCAN"}, "range_of_λ_among_the_hybrids_as_percent_of_its_mean": 7}, "atoms_in_HSE06": {"orbital_that_takes_the_carrier": "By Löwdin's projections at x = 0.5 and one k-point, which can make like atoms differ, it has 59% on C1 (mostly p) and 8% on Sc1 (mostly d), and 1% on the half of the atoms that is furthest from the defect.", "bonds_and_near_distances_that_change_most_Å_from_-1_to_-2": ["C1–Sc1 2.728 → 2.325", "Hf5–O4 2.262 → 2.155", "O5–Sc1 2.203 → 2.295", "O1–Sc1 1.987 → 2.067", "Hf4–O2 2.071 → 1.992", "O3–Sc1 2.086 → 2.163"], "columns": "atom | place at x = 0, in Å from the defect's middle | move to x = 1, in Å | moments at x = 0 and 1, in μB | Bader charges likewise", "nearest_atoms": ["C1 | 0.74 -0.62 0.96 | -0.16 0.11 -0.13 | 0.00 0.55 | -1.17 -1.60", "Sc1 | -0.74 0.62 -0.96 | 0.07 -0.08 0.14 | 0.00 0.12 | 2.16 2.13", "O1 | -2.42 1.66 -1.16 | 0.03 -0.01 0.04 | 0.00 0.00 | -1.35 -1.35", "O2 | -1.73 -0.94 -0.07 | -0.15 -0.02 -0.03 | 0.00 0.02 | -1.36 -1.35", "O3 | -1.43 -0.12 -2.79 | 0.02 -0.02 0.05 | 0.00 0.00 | -1.36 -1.36", "Hf2 | 1.56 -2.05 -0.47 | -0.02 0.04 0.06 | 0.00 0.04 | 2.68 2.67", "O4 | 0.01 1.96 0.60 | -0.01 0.14 0.00 | 0.00 0.02 | -1.40 -1.40", "O5 | 0.46 2.12 -2.05 | 0.01 -0.01 0.01 | 0.00 0.00 | -1.41 -1.40", "O6 | 0.91 -0.58 -1.83 | 0.05 -0.02 -0.05 | 0.00 0.03 | -1.41 -1.41", "Hf3 | -1.07 -1.61 1.83 | 0.01 0.02 -0.08 | 0.00 0.05 | 2.67 2.64", "O7 | 2.24 -2.61 1.51 | 0.09 -0.11 -0.03 | 0.00 0.03 | -1.33 -1.36", "O8 | 0.04 -0.58 3.51 | 0.01 0.01 -0.03 | 0.00 0.03 | -1.39 -1.40", "O9 | 2.88 -0.09 2.51 | 0.01 -0.01 0.00 | 0.00 0.01 | -1.35 -1.36", "Hf4 | -3.46 -2.03 -0.38 | -0.05 -0.02 0.00 | 0.00 0.00 | 2.77 2.75", "Hf5 | -1.08 3.55 1.78 | 0.01 0.01 0.00 | 0.00 0.00 | 2.77 2.76"]}, "curves_in_HSE06": {"columns": "x | Q in u½Å | the cell's energy in eV above its own minimum, of C_O–Sc_Hf(-1) | of C_O–Sc_Hf(-2). Brackets mark a point that the curve leaves out, as one charge's electrons are changing their state there or before it, and a dash one that wasn't obtained.", "points": ["-1.62 | -5.02 | 2.599 | (5.955)", "-1.20 | -3.71 | 1.404 | 4.556", "-0.79 | -2.45 | 0.606 | 3.069", "-0.39 | -1.21 | 0.145 | 1.869", "0.00 | 0.00 | 0.000 | 0.982", "0.25 | 0.77 | 0.057 | 0.561", "0.50 | 1.55 | 0.227 | 0.254", "0.75 | 2.32 | 0.506 | 0.065", "1.00 | 3.09 | 0.885 | 0.000", "1.37 | 4.23 | 1.617 | 0.156", "1.71 | 5.30 | 2.556 | 0.632", "2.03 | 6.28 | 3.716 | 1.442", "2.33 | 7.22 | (5.135) | 2.650"]}, "host_crystal": {"primitive_cell_Å": ["5.1136 0.0000 -0.0068", "0.0000 5.1816 0.0000", "-0.8647 0.0000 5.2237"], "supercell_matrix": [[-1, 2, -1], [1, 2, 1], [2, -1, -1]], "nearest_image_Å": 12.4, "means_over_directions_in_r²SCAN": {"optical_permittivity": 4.55, "static_permittivity": 17.6, "mean_longitudinal_optical_phonon_meV": 83}, "masses_of_one_band_and_valley_in_HSE06": {"electron": {"density_of_states": 1.6, "harmonic_mean": 1.3}, "hole": {"density_of_states": 3.1, "harmonic_mean": 2.7}}}, "notes_on_the_results": {"notes_with_values_in_HSE06_unless_they_name_another_method": ["This C_O–Sc_Hf(-1) lies 0.52 eV above the lowest that was found at that charge, and so is metastable. The level between the two charges' lowest states is at 3.10 eV from the valence band's edge.", "C_O–Sc_Hf(-1) is never the lowest charge (a negative U), by at least 0.33 eV: 0 and -2 are equal at 3.43 eV from the valence band's edge, though their lowest states and its own aren't all on one kind of site.", "At its own structure C_O–Sc_Hf(-1) has a lower electronic state than the one whose values are given: by 0.12 eV in HSE06 (net spin 0 μB), 0.27 eV in DD-r²SCAN (net spin 0 μB), 0.18 eV in HISS (net spin 0 μB) and 0.21 eV in r²SCAN (net spin 0 μB).", "At the other charge's structure C_O–Sc_Hf(-1) has a lower electronic state than the one whose values are given: by 0.62 eV in HSE06 (net spin 2 μB), 0.79 eV in DD-r²SCAN (net spin 2 μB), 0.76 eV in HISS (net spin 2 μB) and 0.59 eV in r²SCAN (net spin 2 μB).", "In the search for starts this pair at -1 and -2 lay above its separated parts at every Fermi level, so there it isn't bound, and would last only while they can't move."]}, "run_times": ["HSE06 relaxation and search for lower electronic states in our DFT code, 4 runs (144 atoms): 31 to 318 s each on one H100.", "HSE06 in our DFT code: both charges' relaxations, the points of both curves, and the searches for lower electronic states (144 atoms): 565 s on one H100.", "HSE06 relaxation of the perfect supercell, and band edges in the primitive cell, in our DFT code (144 atoms): 19 s on one H200.", "HSE06 electron–phonon couplings with the band edges in our DFT code (144 atoms): 180 s on one H100.", "DD-r²SCAN in our DFT code: both charges' relaxations, the points of both curves, and the searches for lower electronic states (144 atoms): 829 s on one H100.", "DD-r²SCAN relaxation of the perfect supercell, and band edges in the primitive cell, in our DFT code (144 atoms): 17 s on one H200.", "HISS in our DFT code: both charges' relaxations, the points of both curves, and the searches for lower electronic states (144 atoms): 861 s on one H100.", "HISS relaxation of the perfect supercell, and band edges in the primitive cell, in our DFT code (144 atoms): 49 s on one H200.", "r²SCAN in our DFT code: both charges' relaxations, the points of both curves, and the searches for lower electronic states (144 atoms): 2,824 s on 32 vCPUs (AMD EPYC 9755).", "r²SCAN relaxation of the perfect supercell, and band edges in the primitive cell, in our DFT code (144 atoms): 20 s on 32 vCPUs (AMD EPYC)."]}